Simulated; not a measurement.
{"formula": "InGaSe2", "space_group": "I4/mcm", "property": "band gap", "method": {"name": "HSE06, without phonons or spin–orbit coupling, but for the values that name the coupling", "program": "dft"}, "notes": ["HSE06's band edges were sought on its k-mesh, at points where the ground state's bands lie at or near their edges, and where its own levels pointed to a narrower gap. So a place that symmetry doesn't fix is usually taken from those bands, and is only rough.", "The change that spin–orbit coupling makes to the gap is from HSE06 made self-consistent with it.", "Coordinates of k are in the reciprocal axes of the conventional cell.", "The remaining notes are on the crystal's structure and ground state.", "A real form can lie above another if it is made at high pressure or temperature. DFT can also misrank two forms, as r²SCAN puts rutile above anatase, and hcp Co above bcc."], "caution": "Some of these results are doubtful; see the notes after them.", "values": {"band_gap_eV": 0.11, "gap_type": "indirect", "valence_top_at": "near k = (0, 0, 0.66)", "conduction_bottom_at": "near zone-boundary point k = (1, 0, 0)", "least_direct_gap_eV": 0.17, "least_direct_gap_at": "near zone-boundary point k = (1, 0, 0)", "band_gap_with_spin_orbit_eV": 0.09, "least_direct_gap_with_spin_orbit_eV": 0.15}, "structure": {"cell": {"a": 8.016, "c": 6.297}, "sites": [["In", "4a", 0, 0, 0.25], ["Ga", "4b", 0, 0.5, 0.25], ["Se", "8h", 0.1632, 0.6632, 0]], "relaxed_in": "r²SCAN+rVV10", "starting_structure": "a calculated one from the Materials Project"}, "ground_state": {"method": "r²SCAN+rVV10", "program": "dft", "energy_above_hull_meV_per_atom": 86, "band_gap_eV": 0.0, "magnetic_order": "none"}, "notes_on_the_results": {"notes": ["In so narrow a gap the coupling may have inverted the bands, which this calculation doesn't check.", "The remaining notes are on the crystal's structure and ground state.", "Another structure of this formula, one from the Materials Project in space group I4/mcm too but with its atoms arranged differently, lies 47 meV per atom below the crystal.", "The ground state's bands, in r²SCAN+rVV10, touch or overlap only slightly, and that functional can close a real gap."], "on_the_method": {"known_error": "In our tests on 27 semiconductors to which it gave under 1 eV, HSE06 missed the measured gap by 0.2 eV on average."}}, "run_times": {"this_property": ["HSE06 single point with band energies, 3 runs (8 atoms, 5×5×5 k-mesh): from 72 s (bands at 3 k-points) to 3.3 min (bands at 13 k-points) on 16 vCPUs, summing to 6.9 min.", "r²SCAN+SOC single point with band energies (8 atoms, 160 k-points, with a search for the band edges over many further k-points): 2.8 min on 16 vCPUs (Intel Xeon).", "HSE06+SOC single point with band energies, 3 runs (8 atoms, 5×5×5 k-mesh): from 4.5 min (bands at 3 k-points) to 17 min (bands at 12 k-points) on 32 vCPUs, summing to 39 min.", "r²SCAN single point, 3 runs (8 atoms): from 4 s (45 k-points) to 8 s (8×8×8 k-mesh) on 4 vCPUs, summing to 17 s.", "r²SCAN single point with band energies, 2 runs (8 atoms, 256 k-points): 11 s (bands at 350 k-points) and 13 s (bands at 146 k-points) on 16 vCPUs (AMD EPYC).", "r²SCAN single point with band energies, 2 runs (8 atoms, 256 k-points): 7 s (bands at 13 k-points) and 9 s (bands at 18 k-points) on 4 vCPUs (AMD EPYC).", "Together these used 23 vCPU-hours."]}}